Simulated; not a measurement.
{"material": "GaN with Lu on 50% of the cation sites, stress-free", "series": ["GaN with 24 X on cation sites, in a cell of 48 formula units, stress-free: the element X changes", "GaN with n Lu on cation sites, in a cell of 48 formula units, stress-free: the number n changes"], "method": "Plane-wave PAW DFT in our DFT code, with static nuclei, in a neutral periodic cell of 48 formula units, Ga24Lu24N48. Structures were searched with the learned potential PET-MAD, which also proposed the steps, and relaxed on r²SCAN+rVV10's forces at the k-point (¼, ¼, ¼). Values in r²SCAN, PBEsol and LDA are each relaxed again in that functional, on its own lattice, and HSE06's are single points on the r²SCAN+rVV10 structures. Energies, gaps and charges are taken on four k-points that include Γ, after a search for lower electronic states, which also tries spin in the main method, and in the others if the gap is narrow. A gap is between the last filled and the first empty level there, a defect's included. The smooth cutoff is centred at 570 eV, or 510 eV in HSE06. The cell's size and c/a are free, and it keeps its hexagonal shape. The cations are in one fixed quasi-random arrangement. Coordinations are Hoppe's effective ones, with their weighted bond lengths. The dopants' and vacancies' sites aren't searched again in the reversed state, so it can differ in energy. Uniform reversal is a climbing elastic band on which the columns of atoms along c are held in step. The atoms are otherwise free. A barrier is its top over the starting state. That top wasn't tested for a second unstable direction, so a lower way may lie beside it. The polarisation is half the charge that a reversal moves along c, by Berry phases. Those phases, and the images' and the reversed state's energies, are at (¼, ¼, ¼). The steepest slope is the field along c at which the band's own path would run downhill throughout. Nothing is relaxed in a field, so it only estimates the intrinsic coercive field. Real films switch by nuclei and moving walls, at lower fields. The free path holds no atoms, and its barrier depends on the cell's size. It was searched with PET-MAD, on which its way between the saddles rests. The other methods have only the saddle that is highest in the main one.", "known_errors": ["The checks against measurements give mean differences, for r²SCAN+rVV10 unless another method is named. Our marks were set beforehand. A value's is in brackets, and changes between compositions or stresses have to be within 50% of their size, with 80% going the right way.", "The polarisation, against the remanent one of AlScN, AlBN, AlYN, AlGdN, GaScN and ZnMgO films: 7% off on 15 values (mark 10%); the changes are 37% off; 6 of 6 go the right way. This met our marks.", "The steepest slope of a uniform reversal's energy against its polarisation, in stress-free cells, against alloy films' coercive fields: 4.0 times as large on 9 values (mark 50%). This missed our marks. In clamped AlScN it's 6 times. Films switch by nuclei and moving walls.", "That slope's relative changes, against those of coercive fields: the changes are 39% off; 12 of 14 go the right way. This met our marks.", "Barriers have no measured values. Other dopants weren't checked, nor the effects of vacancies.", "VASP's r²SCAN+rVV10 differs by 1% on 6 barriers (of 228 meV per formula unit on average).", "In undoped crystals, on 24 barriers (of 409 meV per formula unit on average), the differences from the RPA are 3% for r²SCAN+rVV10, 4% for r²SCAN, 8% for PBEsol, 4% for LDA and 2% for HSE06.", "The free path is searched twice, the second time harder, and the lower sound one is kept. ", "Our DFT code warns that the Berry phases' mesh is coarse, but 2×2×4 k-points changed 7 polarisations by 0.2% at most.", "Another quasi-random arrangement of the dopants changed 12 uniform barriers by 4% on average, and 19 meV per formula unit at most."], "starting_state": {"r²SCAN+rVV10": {"a_A": 3.471, "c_A": 5.215, "c_over_a": 1.502, "mean_u": 0.4002, "least_and_most_buckling_of_a_column_A": [0.36, 0.67], "volume_per_cation_site_A3": 27.21, "by_element": {"Ga": {"coordination": 3.9, "bond_A": 1.977, "bader_charge_e": 1.61}, "Lu": {"coordination": 4.0, "bond_A": 2.185, "bader_charge_e": 1.94}, "N": {"coordination": 3.7, "bond_A": 2.056, "bader_charge_e": -1.77}}}, "gap_eV": {"r²SCAN+rVV10": 2.4, "HSE06": 3.19}}, "uniform_reversal": {"by the layered hexagonal structure": {"motion": "Each buckled layer flattens, and buckles the other way.", "barrier_meV_per_formula_unit": {"r²SCAN+rVV10": 129.1, "r²SCAN": 138.6, "PBEsol": 115.6, "LDA": 115.4, "HSE06": 138.5}, "polarisation_uC_per_cm2": {"r²SCAN+rVV10": 95.0, "r²SCAN": 96.2, "PBEsol": 96.2, "LDA": 97.1}, "steepest_slope_as_a_field_there_and_back_MV_per_cm": {"r²SCAN+rVV10": [12.0, 12.1], "r²SCAN": [12.5, 12.5], "PBEsol": [11.1, 11.0], "LDA": [11.6, 11.3]}, "reversed_state's_energy_meV_per_formula_unit": {"r²SCAN+rVV10": 4.3, "r²SCAN": 4.6, "PBEsol": 3.6, "LDA": 3.6}, "r²SCAN+rVV10": {"anions'_mean_travel_against_the_cations_A": 1.042, "effective_charge_of_an_anion_over_that_travel_e": -3.1, "images": {"charge_switched_uC_per_cm2": [0.0, 4.7, 10.2, 18.7, 33.4, 60.0, 96.0, 131.2, 156.8, 171.0, 179.8, 185.3, 190.0], "energy_meV_per_formula_unit": [0.0, 3.4, 14.0, 31.2, 60.4, 104.1, 128.4, 105.5, 63.8, 35.1, 17.9, 7.7, 4.3], "largest_force_left_eV_per_A": 0.05}}, "top": {"r²SCAN+rVV10": {"a_A": 3.611, "c_A": 4.692, "c_over_a": 1.299, "mean_u": 0.5012, "least_and_most_buckling_of_a_column_A": [-0.02, 0.01], "volume_per_cation_site_A3": 26.5, "by_element": {"Ga": {"coordination": 3.8, "bond_A": 2.005, "bader_charge_e": 1.62}, "Lu": {"coordination": 4.7, "bond_A": 2.23, "bader_charge_e": 1.95}, "N": {"coordination": 4.0, "bond_A": 2.102, "bader_charge_e": -1.78}}}, "gap_eV": {"r²SCAN+rVV10": 1.44, "HSE06": 2.22}}}}, "lowest_free_path_found": {"search": "PET-MAD relaxed 10 paths, towards 1 reversed state. The one that was kept, by its r²SCAN+rVV10 top, began as the route by the layered hexagonal structure, taken by single columns. It has 14 high summits in PET-MAD, of which r²SCAN+rVV10 refined 1.", "barrier_meV_per_formula_unit": {"r²SCAN+rVV10": 57.0, "r²SCAN": 55.0, "PBEsol": 54.2, "LDA": 56.8, "HSE06": 51.9}, "r²SCAN+rVV10": {"barrier_eV_per_cell": 2.74, "barrier_over_the_lowest_uniform_one": 0.44, "columns_at_the_top": {"under a fifth of the way": 12, "on their way": 2, "over four fifths of the way": 10}}, "top": {"r²SCAN+rVV10": {"a_A": 3.516, "c_A": 5.106, "c_over_a": 1.453, "mean_u": 0.4944, "least_and_most_buckling_of_a_column_A": [-0.61, 0.6], "volume_per_cation_site_A3": 27.33, "by_element": {"Ga": {"coordination": 3.8, "bond_A": 1.97, "bader_charge_e": 1.61}, "Lu": {"coordination": 4.2, "bond_A": 2.2, "bader_charge_e": 1.95}, "N": {"coordination": 3.7, "bond_A": 2.059, "bader_charge_e": -1.78}}}, "gap_eV": {"r²SCAN+rVV10": 1.91, "HSE06": 2.69}}}, "changes": {"from": "GaN, stress-free", "the barrier to uniform reversal by the layered hexagonal structure, in meV per formula unit": {"r²SCAN+rVV10": -361.1, "r²SCAN": -356.8, "PBEsol": -352.5, "LDA": -371.6, "HSE06": -351.2, "methods_agree_on_the_sign": "yes"}, "the barrier on the lowest free path found, in meV per formula unit": {"r²SCAN+rVV10": -69.2, "r²SCAN": -65.0, "PBEsol": -64.3, "LDA": -69.8, "HSE06": -64.5, "methods_agree_on_the_sign": "yes"}, "the polarisation that reverses by the layered hexagonal structure, in μC/cm²": {"r²SCAN+rVV10": -39.2, "r²SCAN": -37.3, "PBEsol": -37.5, "LDA": -39.5, "methods_agree_on_the_sign": "yes"}}, "r²SCAN+rVV10_structure_at_the_top_by_the_layered_hexagonal_structure": {"cell_A": [[10.834, 0.0, 0.0], [0.0, 12.51, 0.0], [0.0, 0.0, 9.385]], "fractional_positions": {"Ga": "0.9968 0.0110 0.9686; 0.1573 0.2437 0.9723; 0.9947 0.0069 0.4765; 0.1565 0.2505 0.4768; 0.9902 0.1775 0.7157; 0.1495 0.4114 0.7196; 0.9958 0.6665 0.2236; 0.9891 0.4960 0.4719; 0.9911 0.6581 0.7207; 0.3422 0.1776 0.2294; 0.4968 0.4142 0.2288; 0.5111 0.2549 0.4821; 0.5100 0.9163 0.2230; 0.5097 0.9561 0.7258; 0.8353 0.2505 0.9781; 0.6763 0.0013 0.4816; 0.8344 0.2508 0.4748; 0.6787 0.1750 0.7253; 0.8380 0.4128 0.7172; 0.6712 0.4929 0.9771; 0.8343 0.9070 0.2314; 0.6744 0.4947 0.4752; 0.8325 0.7380 0.4765; 0.6819 0.6513 0.7247", "Lu": "0.9978 0.1612 0.2304; 0.1569 0.4052 0.2284; 0.9911 0.4922 0.9669; 0.1542 0.7570 0.9710; 0.1595 0.9273 0.2266; 0.1470 0.7503 0.4755; 0.1622 0.9326 0.7204; 0.3400 0.0116 0.9754; 0.5103 0.2550 0.9780; 0.3479 0.0137 0.4720; 0.3309 0.1899 0.7201; 0.5164 0.4236 0.7217; 0.3279 0.4865 0.9748; 0.5054 0.7429 0.9543; 0.3296 0.6672 0.2258; 0.3284 0.4852 0.4743; 0.5097 0.7500 0.4956; 0.3196 0.6556 0.7229; 0.6813 0.0015 0.9740; 0.6665 0.1620 0.2406; 0.8239 0.4171 0.2326; 0.8361 0.7478 0.9714; 0.6669 0.6625 0.2287; 0.8386 0.9179 0.7103", "N": "0.9782 0.9928 0.2332; 0.1798 0.2309 0.2406; 0.9938 0.1680 0.4770; 0.1426 0.4098 0.4693; 0.9954 0.0243 0.7144; 0.1423 0.2580 0.7102; 0.9958 0.1702 0.9712; 0.1549 0.3953 0.9802; 0.9934 0.5132 0.2226; 0.1491 0.7528 0.2258; 0.9821 0.6521 0.4811; 0.1611 0.9329 0.4730; 0.9963 0.4956 0.7196; 0.1433 0.7536 0.7216; 0.9982 0.6607 0.9653; 0.1575 0.9379 0.9753; 0.3614 0.0102 0.2260; 0.4954 0.2575 0.2285; 0.3417 0.1899 0.4793; 0.5159 0.4117 0.4811; 0.3413 0.0157 0.7232; 0.5235 0.2504 0.7307; 0.3222 0.1850 0.9712; 0.5136 0.4253 0.9705; 0.3364 0.4875 0.2270; 0.4987 0.7645 0.2272; 0.3248 0.6632 0.4747; 0.5227 0.9254 0.5131; 0.3135 0.4801 0.7235; 0.5119 0.7041 0.7235; 0.3239 0.6628 0.9741; 0.5081 0.9162 0.9369; 0.6706 0.9822 0.2307; 0.8329 0.2495 0.2392; 0.6703 0.1663 0.4799; 0.8335 0.4124 0.4773; 0.6761 0.0198 0.7259; 0.8339 0.2555 0.7144; 0.6861 0.1720 0.9839; 0.8194 0.4043 0.9743; 0.6467 0.4903 0.2360; 0.8439 0.7514 0.2288; 0.6795 0.6553 0.4708; 0.8347 0.9124 0.4738; 0.6941 0.4999 0.7177; 0.8322 0.7370 0.7201; 0.6734 0.6463 0.9826; 0.8551 0.9209 0.9708"}}, "run_times": ["one route's r²SCAN+rVV10 relaxations and elastic bands in our DFT code, with starts and steps from PET-MAD (96 atoms): 1,678 s on 4 vCPUs (AMD EPYC).", "a search for paths with PET-MAD, and its r²SCAN+rVV10 saddles in our DFT code (96 atoms): 2,741 s on 8 vCPUs (AMD EPYC).", "a search for paths with PET-MAD, and its r²SCAN+rVV10 saddles in our DFT code (96 atoms): 3,462 s on 16 vCPUs (AMD EPYC).", "r²SCAN+rVV10 single points in our DFT code, with a search for lower electronic states and Bader charges (96 atoms): 703 s on 8 vCPUs (AMD EPYC).", "the phases, bands and saddle relaxed again in r²SCAN, in our DFT code, with steps from PET-MAD (96 atoms): 883 s on 8 vCPUs (AMD EPYC).", "r²SCAN single points in our DFT code, with a search for lower electronic states (96 atoms): 110 s on 16 vCPUs (AMD EPYC).", "the phases, bands and saddle relaxed again in PBEsol, in our DFT code, with steps from PET-MAD (96 atoms): 1,125 s on 4 vCPUs (AMD EPYC).", "PBEsol single points in our DFT code, with a search for lower electronic states (96 atoms): 88 s on 16 vCPUs (AMD EPYC).", "the phases, bands and saddle relaxed again in LDA, in our DFT code, with steps from PET-MAD (96 atoms): 827 s on 4 vCPUs (AMD EPYC).", "LDA single points in our DFT code, with a search for lower electronic states (96 atoms): 148 s on 8 vCPUs (AMD EPYC).", "HSE06 single points in our DFT code, with a search for lower electronic states (96 atoms): 82 s on one H200.", "r²SCAN+rVV10 single points in our DFT code, with a search for lower electronic states and Berry phases (96 atoms): 223 s on 8 vCPUs (AMD EPYC).", "r²SCAN single points in our DFT code, with a search for lower electronic states and Berry phases (96 atoms): 153 s on 16 vCPUs (AMD EPYC).", "PBEsol single points in our DFT code, with a search for lower electronic states and Berry phases (96 atoms): 109 s on 16 vCPUs (AMD EPYC).", "LDA single points in our DFT code, with a search for lower electronic states and Berry phases (96 atoms): 114 s on 16 vCPUs (AMD EPYC)."]}